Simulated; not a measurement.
{"formula": "LaAg7Ga5", "space_group": "Imm2", "property": "orbital make-up of the electronic states", "method": {"name": "r²SCAN, with Löwdin's projections of the states", "program": "our DFT code", "known_error": "In our tests on 61 crystals, our DFT code and VASP agreed within 0.05 eV on a centre and 1 point on a share nine times in ten, but another choice of orbitals often changes a share by 10 to 60% of itself, and typically moves a centre by 0.1 eV, or by 0.3 for an early metal's d and 0.7 for a metal's p."}, "notes": ["Our DFT code projects the states on free atoms' orbitals, made orthogonal by Löwdin's method, and our own script averages over energy, so counts and shares are approximate.", "A shell's centre is the mean energy of the middle 80% of its filled states, over all its element's atoms, and its marks are the means around their 10% and 90% points. Its count includes its share of the bonds, so a formally empty shell has one too.", "Energies are from the Fermi level, and states are counted down to −12 eV, or −17 for La 5d, Ga 4s and Ga 4p. A shell may have gaps between its marks, so its centre is a mean and needn't be a level. Weight in a distant band can pull a mark far out, and the centre too.", "Densities of states are of both spins, and are converged to about 5%, except beside narrow peaks and in dips. Those at the Fermi level are averaged over about 0.1 eV, so beside a steep edge they take in its tail.", "The rest of the states lies in shells that aren't named, such as most elements' outer s, or in no orbital, as between the atoms. Most metals' empty p shells aren't projected on, so their neighbours' counts and shares take in part of that weight.", "The d shell of La is wide enough to take in part of the neighbours' states, so its weight in the filled states and at the Fermi level can be too high.", "The f shell of La is empty in the free atom, so its count is mixed in from other states, and its weight in the filled states and at the Fermi level depends much on the projection."], "values": {"filled_shells": {"La 5d": {"electrons_per_atom": 2.4, "centre_eV": -2.38, "lower_mark_eV": -6.8, "upper_mark_eV": -0.3}, "La 4f": {"electrons_per_atom": 0.1, "centre_eV": -2.21, "lower_mark_eV": -5.9, "upper_mark_eV": -0.2}, "Ag 4d": {"electrons_per_atom": 9.8, "centre_eV": -5.28, "lower_mark_eV": -6.3, "upper_mark_eV": -4.1}, "Ga 4s": {"electrons_per_atom": 1.2, "centre_eV": -6.85, "lower_mark_eV": -9.9, "upper_mark_eV": -1.6}, "Ga 4p": {"electrons_per_atom": 2.4, "centre_eV": -3.77, "lower_mark_eV": -8.0, "upper_mark_eV": -0.8}}, "states_at_the_fermi_level_per_eV_per_atom": 0.3, "mean_states_per_eV_per_atom_in_ranges_from_the_fermi_level": {"−1.5 to 0 eV": 0.32, "−0.3 to 0 eV": 0.29, "0 to 0.3 eV": 0.31, "0 to 1.5 eV": 0.34}, "shares_at_the_fermi_level_percent": {"Ga 4p": 35, "La 5d": 22, "Ag 4d": 8, "Ga 4s": 8, "La 4f": 2, "the rest": 24}, "states_at_the_fermi_level_per_eV_per_atom_of_its_element": {"La 5d": 0.86, "La 4f": 0.089, "Ag 4d": 0.047, "Ga 4s": 0.065, "Ga 4p": 0.28}}, "structure": {"cell": {"a": 5.3, "b": 9.469, "c": 9.357}, "sites": [["La", "2a", 0, 0, 0], ["Ag", "2a", 0, 0, 0.3434], ["Ag", "2a", 0, 0, 0.644], ["Ag", "2b", 0, 0.5, 0.2772], ["Ag", "4d", 0, 0.283, 0.4992], ["Ag", "4d", 0, 0.3515, 0.9936], ["Ga", "2b", 0, 0.5, 0.7171], ["Ga", "8e", 0.2485, 0.2535, 0.2478]], "relaxed_in": "r²SCAN", "starting_structure": "a calculated one from the Alexandria database"}, "ground_state": {"method": "r²SCAN", "program": "our DFT code", "energy_above_hull_meV_per_atom": 66, "magnetic_order": "none"}, "notes_on_the_results": {"notes": ["Within 1.5 eV of the Fermi level the density of states, per eV and atom and averaged over about 0.1 eV, is highest (0.47) at +1.45 eV. Within 1.5 eV of the Fermi level it is lowest (0.26) at +0.30 eV."]}, "run_times": {"this_property": ["Our DFT code, r²SCAN single point with density of states (13 atoms, 8×8×8 k-mesh, 14×14×14 k-mesh for the density of states): 3.7 min on 16 vCPUs (Intel Xeon)."]}}